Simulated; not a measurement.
{"formula": "Fe3GaGe2", "space_group": "P6/mmm", "property": "magnetic ground state among collinear orders", "method": {"name": "r²SCAN", "program": "dft", "known_error": "On metals of V to Ni other than oxides and halides in our tests, it told rightly whether a magnet has a net moment or is an antiferromagnet in 82 of 96, made strong magnets' net moments 14% too large on average, and gave moments to 13 of 22 that have no magnetic order. Its competing phases and elements may have used one too. Put on one zero, their energies agreed within 0.13 meV per atom in nine of ten, but about one magnetic run in fifty ended in another state."}, "notes": ["The moments are spins alone, and a site's is that within a sphere whose radius is about 0.4 of its atom's shortest bond.", "r²SCAN puts the magnetic metals Cr, Fe and Co too low in energy beside many of their compounds, so one that has been made can seem unstable, most of all where that element is among its competing phases.", "r²SCAN can give a metal moments that are too large, or that the real one lacks, and can choose the wrong order."], "caution": "Some of these results are doubtful; see the notes after them.", "structure": {"cell": {"a": 4.986, "c": 4.05}, "sites": [["Fe", "3f", 0.5, 0, 0], ["Ga", "1a", 0, 0, 0], ["Ge", "2d", "1/3", "2/3", 0.5]], "relaxed_in": "r²SCAN", "starting_structure": "a calculated one, made by putting other elements into a structure from the Materials Project or the Crystallography Open Database and relaxing it with the learned potential PET-OMat"}, "values": {"magnetic_order": "antiferromagnetic", "kind_of_order_is_decided_in_this_method": true, "net_moment_μB_per_formula_unit": 0.0, "site_moments_μB": {"Fe": [2.24, -2.24], "Ga": [0.12, -0.12]}, "list_of_orders": [{"order": "the ground state's order (spins opposed in none of the Fe–Fe pairs at 2.49 Å, all at 4.06 Å and none at 4.32 Å)", "energy_meV_per_magnetic_atom": -39}, {"order": "parallel spins", "energy_meV_per_magnetic_atom": 0}, {"order": "spins opposed in 1/3 of the Fe–Fe pairs at 2.49 Å, all at 4.06 Å and 2/3 at 4.32 Å", "energy_meV_per_magnetic_atom": 89}, {"order": "spins opposed in 1/3 of the Fe–Fe pairs at 2.49 Å, none at 4.06 Å and 2/3 at 4.32 Å", "energy_meV_per_magnetic_atom": 130}]}, "ground_state": {"method": "r²SCAN", "program": "dft", "energy_above_hull_meV_per_atom": 1}, "notes_on_the_results": {"notes": ["By their coarse meshes of k-points, the list's energies can be several meV off.", "Spins are parallel out to 2.49 Å, and opposed in all of the Fe–Fe pairs at 4.05 Å and in none at 4.32 Å. The spins form alternating (001) layers, 4.0 Å apart.", "This is the lowest state found from 14 collinear starts. The list's distances and energies, per Fe, are from rougher runs with fewer k-points, on the structure relaxed from parallel spins. With the two compared states relaxed and with the full k-points, this state lies 39 meV per Fe below parallel spins. The list leaves out further states, from +201 up."]}}